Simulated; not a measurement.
{"formula": "Sr3YFeO6", "space_group": "R-3c", "property": "lattice thermal conductivity", "of": {"temperature_K": 600}, "method": {"name": "the phonons' Boltzmann equation with three-phonon, four-phonon and isotope scattering but none by spins, and wave-like tunnelling between branches, on forces from r²SCAN+U", "program": "The DFT code, phono3py 4.13 and FourPhonon 1.3, with our own scripts for the force constants", "known_error": "In our test of r²SCAN near 300 K on 7 crystals with such strongly damped phonons, it was typically a factor of 1.4 from the measured value, and mostly too low. None of those was a metal or a magnet, or held hydrogen."}, "notes": ["The crystal is taken as perfectly ordered, and any mixing of its elements on one kind of site, as in a solid solution, would usually lower the conductivity, and greatly if their masses differ widely.", "The conductivity is a mean over directions, for the perfect lattice as it is at 0 K, whether or not that survives to this temperature.", "The force constants were fitted to the forces in 32 randomly displaced supercells, with Born charges found by perturbation theory with PBEsol+U, on the crystal as relaxed in that, with a U of 3.5 eV on Fe.", "The strongest bonds set the cubic forces' share, which says little of a loosely held atom.", "The carriers' medians are weighted by the heat that each mode carries, and that of the free path needn't be the product of the other two. These medians follow whichever modes still carry the heat, so more scattering can raise them.", "Branches are counted from the lowest at each wavevector.", "The phonons' mesh has 375 wavevectors, and a listed mode's share of the heat is that of all its equivalent wavevectors together. The modes nearest Γ also stand for the longer waves that the mesh misses, so their shares, and those of the lowest frequencies, depend on the mesh.", "Tunnelling between branches is in the conductivity, and is left out of the shares of the heat and of the medians.", "The heat capacity and the diffusivity too are the vibrations' alone.", "Wavevectors q are in the reciprocal axes of the conventional cell.", "The remaining notes are on the crystal's structure and ground state.", "In our tests on oxides, the gap in r²SCAN with a U missed measured ones by 0.5 eV on average, and was about as often too wide as too narrow.", "r²SCAN+U can choose the wrong magnetic order, or give one to a crystal that really has none."], "caution": "Some of these results are doubtful; see the notes after them.", "values": {"conductivity_W_per_m_K": 2.9, "conductivity_by_axis_W_per_m_K": {"a": 2.3, "b": 2.3, "c": 4.1}, "isotopically_pure_conductivity_W_per_m_K": 2.9, "conductivity_in_100_nm_grains_W_per_m_K": 2.5, "conductivity_by_axis_within_one_100_nm_grain_W_per_m_K": {"a": 1.9, "b": 1.9, "c": 3.6}, "frequency_below_which_heat_is_carried_in_100_nm_grains_cm-1": {"50%": 83, "90%": 297}, "percent_of_heat_by_the_lowest_three_branches_in_100_nm_grains": 61, "lattice_thermal_diffusivity_mm2_per_s": 1.0, "isochoric_heat_capacity_MJ_per_m3_K": 2.76, "heat_carriers": {"median_free_path_nm": 11, "median_speed_km_per_s": 3.2, "median_lifetime_ps": 2.9, "percent_of_heat_capacity_that_carries_half_the_heat": 0.93}, "frequency_below_which_heat_is_carried_cm-1": {"50%": 71, "90%": 268}, "percent_of_heat_by_frequency_cm-1": {"0 to 50": 33, "50 to 100": 37, "100 to 150": 10, "150 to 200": 4, "200 to 250": 6, "250 to 300": 3, "300 to 350": 3, "over 350": 5}, "percent_of_heat_by_branch": {"1": 20, "2": 25, "3": 22, "4": 4, "5": 1, "6": 0, "7 to 66": 28}, "modes_that_carry_the_most_heat": [{"branch": 3, "at": "q = (1/5, 0, 0)", "equivalent_wavevectors": 6, "frequency_cm-1": 46, "speed_km_per_s": 5.7, "lifetime_ps": 8.1, "percent_of_heat": 5.1}, {"branch": 3, "at": "q = (0, 0, 1/5)", "equivalent_wavevectors": 2, "frequency_cm-1": 43, "speed_km_per_s": 7.0, "lifetime_ps": 16, "percent_of_heat": 3.7}, {"branch": 2, "at": "q = (1/5, 0, 0)", "equivalent_wavevectors": 6, "frequency_cm-1": 26, "speed_km_per_s": 3.3, "lifetime_ps": 16, "percent_of_heat": 3.3}, {"branch": 1, "at": "q = (1/5, 0, 0)", "equivalent_wavevectors": 6, "frequency_cm-1": 26, "speed_km_per_s": 3.2, "lifetime_ps": 17, "percent_of_heat": 3.3}, {"branch": 2, "at": "q = (1/5, 0, 1/5)", "equivalent_wavevectors": 6, "frequency_cm-1": 39, "speed_km_per_s": 3.9, "lifetime_ps": 12, "percent_of_heat": 2.8}, {"branch": 3, "at": "q = (1/5, 0, 1/5)", "equivalent_wavevectors": 6, "frequency_cm-1": 59, "speed_km_per_s": 5.8, "lifetime_ps": 5.3, "percent_of_heat": 2.7}, {"branch": 2, "at": "q = (0, 1/5, 1/5)", "equivalent_wavevectors": 6, "frequency_cm-1": 39, "speed_km_per_s": 3.8, "lifetime_ps": 12, "percent_of_heat": 2.7}, {"branch": 3, "at": "q = (0, 1/5, 1/5)", "equivalent_wavevectors": 6, "frequency_cm-1": 57, "speed_km_per_s": 5.7, "lifetime_ps": 5.2, "percent_of_heat": 2.6}], "heat_capacity_weighted_anharmonic_linewidth_percent_of_frequency": 6.0, "cubic_forces_at_classical_thermal_displacements_percent_of_harmonic": 19, "four_phonon_percent_of_heat_carrying_phonons_scattering": 11, "tunnelling_percent_of_conductivity": 25}, "structure": {"cell": {"a": 9.804, "c": 11.37}, "sites": [["Sr", "18e", 0.3664, 0, 0.25], ["Fe", "6b", 0, 0, 0], ["Y", "6a", 0, 0, 0.25], ["O", "36f", 0.021, 0.176, 0.3889]], "relaxed_in": "r²SCAN+U (U = 2.5 eV on Fe)", "starting_structure": "a guess, made by putting other elements into a known structure and scaling its cell"}, "ground_state": {"method": "r²SCAN+U", "program": "dft", "energy_above_hull_meV_per_atom": 27, "magnetic_order": "antiferromagnetic"}, "notes_on_the_results": {"notes": ["The forces are those of the antiferromagnetic state that was calculated, at 0 K. Its spins then have less symmetry than the crystal, so the fit averages the force constants over their domains, and misses the harmonic forces by 0.2%. Heat that the spins carry is left out, and so is their scattering of phonons. That scattering would lower the lattice's part, above all where the spins are disordered. In our test at 300 K, MnF₂, MnO and MnTe, and NiO and Fe₂O₃ with a U, came out at 0.7 to 1.4 times their measured conductivities, but Cr₂O₃ at 3.4 times.", "The conductivity would be 10% higher without four-phonon scattering, and unchanged in the relaxation-time approximation.", "Our own correction for the longest sound waves, which phono3py's mesh samples poorly, gives 10% of the conductivity.", "The grains' walls are taken to scatter every phonon. The conductivity in grains includes 0.72 W/(m K) of tunnelling, which was calculated again with the walls' scattering added to the modes' widths. The values by axis within one grain include tunnelling.", "Tunnelling isn't calculated again for the mean values without four-phonon scattering and with one isotope of each element, but is held at 0.72 W/(m K).", "By the fitted force constants, the lowest optical mode at Γ is 105 cm⁻¹, moving the atoms mostly perpendicular to c, with 54% of its kinetic energy on Sr and 37% on Y; and the lowest mode of the waves that double the cell, at q = (1/2, 0, 1/2), is 71 cm⁻¹, moving the atoms mostly perpendicular to c, with 53% of its kinetic energy on Sr, 22% on Y and 16% on O. A mode can be low because its atoms are heavy, so these shares needn't show which atom is held most loosely.", "At 600 K its phonons are strongly damped. Heat then also shifts their frequencies, which is left out, and can change the value by a third or more.", "A separate calculation of its harmonic spectrum, by frozen waves, found no imaginary mode at its own wavevectors."]}, "run_times": {"this_property": ["Drawing of randomly displaced supercells: 4 s on 4 vCPUs (AMD EPYC).", "r²SCAN+U single point, 36 runs (spin-polarised): from 26 s (132 atoms, 2 k-points) to 2.5 min (220 atoms, 4 k-points) on 16 vCPUs (AMD EPYC), summing to 43 min.", "PBEsol+U single point (44 atoms, 16 k-points, spin-polarised): 42 s on 4 vCPUs (AMD EPYC).", "PBEsol+U single point (44 atoms, 4×4×4 k-mesh, spin-polarised): 31 s on 16 vCPUs (AMD EPYC).", "PBEsol+U relaxation (44 atoms, 16 k-points, spin-polarised, 5 steps): 23 s on 16 vCPUs (AMD EPYC).", "PBEsol+U single point with band energies, 2 runs (44 atoms, 4×4×4 k-mesh, spin-polarised): 63 s (bands at 25 k-points) and 65 s (bands at 27 k-points) on 16 vCPUs (AMD EPYC).", "PBEsol+U DFPT permittivity and Born charges with their ground state (44 atoms, 3×3×3 k-mesh, further k-points of its own for the field's response, spin-polarised): 2.2 min on 16 vCPUs (AMD EPYC).", "phono3py and FourPhonon, phonon Boltzmann transport with three-phonon scattering and randomly sampled four-phonon processes, after a fit of force constants to given forces (22 atoms, 375 three-phonon q-points): 5.2 min on 16 vCPUs (AMD EPYC).", "Together these used 14 vCPU-hours."]}}